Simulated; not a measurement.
{"formula": "Hf6CrSi2", "space_group": "P-62m", "property": "orbital make-up of the electronic states", "method": {"name": "r²SCAN, with Löwdin's projections of the states", "program": "our DFT code", "known_error": "In our tests on 61 crystals, our DFT code and VASP agreed within 0.05 eV on a centre and 1 point on a share nine times in ten, but another choice of orbitals often changes a share by 10 to 60% of itself, and typically moves a centre by 0.1 eV, or by 0.3 for an early metal's d and 0.7 for a metal's p."}, "notes": ["Our DFT code projects the states on free atoms' orbitals, made orthogonal by Löwdin's method, and our own script averages over energy, so counts and shares are approximate.", "A shell's centre is the mean energy of the middle 80% of its filled states, over all its element's atoms, and its marks are the means around their 10% and 90% points. Its count includes its share of the bonds, so a formally empty shell has one too.", "Energies are from the Fermi level, and states are counted down to −17 eV. A shell may have gaps between its marks, so its centre is a mean and needn't be a level. Weight in a distant band can pull a mark far out, and the centre too.", "Densities of states are of both spins, and are converged to about 5%, except beside narrow peaks and in dips. Those at the Fermi level are averaged over about 0.1 eV, so beside a steep edge they take in its tail.", "The rest of the states lies in shells that aren't named, such as most elements' outer s, or in no orbital, as between the atoms. Most metals' empty p shells aren't projected on, so their neighbours' counts and shares take in part of that weight.", "These states are calculated without spin–orbit coupling, which would split Hf 5d.", "The remaining notes are on the crystal's structure and ground state.", "r²SCAN puts the magnetic metals Cr, Fe and Co too low in energy beside many of their compounds, so one that has been made can seem unstable, most of all where that element is among its competing phases.", "r²SCAN can give a metal moments that are too large, or that the real one lacks, and can choose the wrong order."], "caution": "The crystal's structure or ground state is in some doubt; see the notes after the results.", "structure": {"cell": {"a": 7.357, "c": 3.659}, "sites": [["Hf", "3f", 0.4068, 0, 0], ["Hf", "3g", 0.7448, 0, 0.5], ["Cr", "1a", 0, 0, 0], ["Si", "2d", "1/3", "2/3", 0.5]], "relaxed_in": "r²SCAN", "starting_structure": "a guess, made by putting other elements into a known structure and scaling its cell"}, "values": {"filled_shells": {"Hf 5d": {"electrons_per_atom": 3.0, "centre_eV": -1.84, "lower_mark_eV": -4.8, "upper_mark_eV": -0.4}, "Cr 3d": {"electrons_per_atom": 5.1, "centre_eV": -1.96, "lower_mark_eV": -3.0, "upper_mark_eV": -0.7}, "Si 3p": {"electrons_per_atom": 3.1, "centre_eV": -2.85, "lower_mark_eV": -4.9, "upper_mark_eV": -1.0}}, "states_at_the_fermi_level_per_eV_per_atom": 0.69, "mean_states_per_eV_per_atom_in_ranges_from_the_fermi_level": {"−1.5 to 0 eV": 0.95, "−0.3 to 0 eV": 0.74, "0 to 0.3 eV": 0.55, "0 to 1.5 eV": 0.66}, "shares_at_the_fermi_level_percent": {"Hf 5d": 74, "Cr 3d": 10, "Si 3p": 5, "the rest": 11}, "states_at_the_fermi_level_per_eV_per_atom_of_its_element": {"Hf 5d": 0.76, "Cr 3d": 0.61, "Si 3p": 0.17}}, "ground_state": {"method": "r²SCAN", "program": "our DFT code", "energy_above_hull_meV_per_atom": 145, "magnetic_order": "antiferromagnetic"}, "notes_on_the_results": {"notes": ["Within 1.5 eV of the Fermi level the density of states, per eV and atom and averaged over about 0.1 eV, is highest (1.28) at −1.30 eV. It stays above half of that from −1.88 to +0.03 eV, which reaches beyond those 1.5 eV. Within 1.5 eV of the Fermi level it is lowest (0.41) at +1.40 eV.", "The remaining notes are on the crystal's structure and ground state.", "A non-collinear magnetic order, of which none was calculated, is likely to be lower."]}, "run_times": {"this_property": ["Our DFT code, r²SCAN single point with density of states (18 atoms, 6×6×6 k-mesh, 11×11×11 k-mesh for the density of states, spin-polarised): 9.3 min on 16 vCPUs (Intel Xeon)."]}}